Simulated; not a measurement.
{"material": "amorphous SiO₂/largely crystalline HfO₂ with an oxide layer of 50% Al and 50% Ga", "family": "dipole layers between amorphous silica and largely crystalline hafnia", "design": {"dopant": "Ga", "codopant": "Al", "share": 50}, "added_cations_1e14_per_cm2": {"Al": 3.63, "Ga": 3.63}, "method": "Learned potentials made this structure. NEP89 quenched the two films, and PET-MAD relaxed them, and then, with every mass set to 25 u, melted the middle of the stack at 5000 K, held it at 3200 K for 4.5 ps, cooled it to 1400 K in 9 ps and then to 100 K, and relaxed it. r²SCAN at 500 eV (PAW, Γ point, dipole correction) then relaxed it for up to 12 steps, towards 0.12 eV/Å. Atoms tagged 0 stayed where the potentials put them, and those tagged 2 moved as one body. The undoped stacks' and crystalline oxides' values were calculated beforehand in the DFT code, with the same PAW files. A threshold shift is the vacuum step of a blank, which is the same stack with a layer of HfO₂, less this stack's.", "check_against_measurements": "This method missed its check: for six elements, differences between mean shifts were 0.32 V off, where 0.25 was allowed and predicting no change gives 0.44. That supports a large change's direction, and not its size. The other quantities are unchecked. Measured with Al alone, in other stacks: +40 mV for each 10¹⁴/cm² (Suarez-Segovia et al., IEEE Electron Device Letters), and +0.12 V for 0.56 nm of its oxide (Zheng et al., IEEE Transactions on Electron Devices, 2022). No measured shift was compared for Ga.", "limits": "There is no silicon channel, gate metal or fixed charge, and the layer was put at the interface by hand. The potentials have no explicit long-range electrostatics. PET-MAD's energies favour large dipoles more than r²SCAN's do, so it probably exaggerates differences between layers. The slab's free faces can set its gap. The melt's height is fixed by an assumed volume for each oxide, which the added thickness mostly repeats.", "note": "This is one small glass. Its step scatters from glass to glass by 0.6 to 1.2 V, depending on the layer, so only the mean of many is a prediction. A state's shares are as the DFT code divides it among the atoms, and another division would give other shares.", "zero_of_the_shifts": "The blank only adds HfO₂ to HfO₂, which should shift nothing, yet its vacuum step lies 0.26 ± 0.05 V from that of the stack with no layer, for an unknown cause. So the zero of these shifts is unsure by about that much, and those from the blank were mostly more negative than the measured ones.", "threshold_shift_of_all_cells_V": {"mean": 0.173, "standard_error": 0.076, "cells": 128, "mean_from_the_stack_with_no_layer": 0.437}, "r2SCAN": {"vacuum_step_hafnia_less_silica_eV": -1.492, "slab_gap_eV": 3.847, "highest_filled_state_shares": {"Si": 0.0, "O": 0.94, "Hf": 0.05, "Al": 0.0, "Ga": 0.0}, "lowest_empty_state_shares": {"Si": 0.0, "O": 0.42, "Hf": 0.51, "Al": 0.01, "Ga": 0.05}, "threshold_shift_V": -0.124, "largest_force_left_eV_per_angstrom": 0.083, "dopants": {"Al": {"effective_coordination_number": 4.45, "oxygen_bond_angstrom": 1.819, "share_of_its_oxygens_on_Si": 0.11, "share_of_its_oxygens_on_Hf": 0.89}, "Ga": {"effective_coordination_number": 4.23, "oxygen_bond_angstrom": 1.877, "share_of_its_oxygens_on_Si": 0.12, "share_of_its_oxygens_on_Hf": 0.82}}, "Si_O_Si_bridges": 43, "oxygens_on_one_Si": 9, "O_O_bonds": 0}, "structure_from_the_learned_potentials": {"cell_angstrom": [10.5, 10.5, 28.0], "elements": "Si O Si O O O O O O Si O O O O Si Si O Si O Si O O O O Si O Si Si O O Si O O Si Si Si O O O Si O Si O O O Si Si Si Si O O O O O O O O O O O Si Si O O Si O O Si O O O O Hf O O O O O O O O O O O Hf Hf Hf O Hf O O O O O Hf Hf O O Hf O Hf O O O Hf O O O O Hf Hf O O Hf O O O O Hf Hf O O Hf Hf O O Hf O O Hf O O O Hf Hf O O O Hf O Hf O Hf O O Al Ga Ga O Ga O O O Al O O O Al O Al Ga O O O", "tags": "11101010110010101110000110000110000010011010110111100110111000100001110011112122211211121222111221212222121122212221211121121112211112211221222211111111111111111111", "positions_angstrom": [[8.376, 1.123, 13.432], [9.85, 1.237, 9.875], [2.579, 8.857, 11.522], [9.895, 1.526, 6.025], [8.079, 5.323, 12.294], [2.95, 8.216, 5.302], [3.748, 8.525, 12.528], [3.954, 6.67, 8.727], [10.476, 4.863, 13.367], [8.827, 2.267, 10.634], [7.539, 0.433, 5.256], [5.524, 9.154, 5.227], [1.487, 7.609, 11.57], [8.316, 4.594, 7.668], [6.669, 9.119, 10.822], [4.426, 3.384, 8.55], [3.102, 4.194, 12.211], [7.256, 4.324, 8.844], [1.708, 1.987, 10.488], [0.412, 2.685, 6.567], [1.203, 8.597, 7.214], [1.874, 0.763, 8.192], [1.94, 2.366, 6.151], [7.343, 5.68, 9.767], [8.038, 6.36, 11.021], [10.326, 4.081, 6.002], [7.068, 9.426, 5.698], [8.041, 10.284, 8.297], [0.317, 2.795, 8.196], [5.599, 8.418, 9.82], [2.093, 1.366, 11.974], [9.375, 7.399, 7.248], [2.1, 6.208, 6.797], [9.219, 7.242, 5.63], [4.06, 9.236, 5.957], [2.875, 1.327, 7.002], [3.718, 1.614, 12.032], [3.12, 4.274, 8.222], [8.546, 5.795, 5.305], [9.608, 4.758, 12.063], [7.697, 7.873, 11.257], [1.636, 7.568, 6.024], [8.107, 1.59, 11.897], [5.764, 4.244, 8.197], [9.806, 3.468, 11.182], [4.227, 3.153, 11.706], [8.265, 1.59, 6.133], [4.227, 8.258, 8.999], [0.676, 6.964, 10.368], [4.574, 3.171, 10.132], [7.558, 10.092, 9.825], [0.289, 7.352, 5.097], [3.415, 0.221, 5.958], [9.83, 6.108, 10.969], [3.046, 8.881, 9.931], [9.588, 9.929, 7.961], [7.706, 3.05, 9.745], [6.124, 9.8, 12.142], [4.316, 0.532, 14.514], [7.849, 1.303, 7.712], [10.303, 8.498, 8.011], [2.657, 5.803, 8.271], [1.468, 5.983, 9.382], [7.112, 9.356, 7.33], [8.732, 4.411, 6.124], [4.313, 8.902, 7.508], [8.168, 8.371, 5.096], [0.831, 1.622, 9.199], [1.456, 2.187, 13.178], [10.416, 8.117, 9.557], [4.19, 2.051, 7.648], [7.878, 3.098, 5.631], [5.11, 2.297, 14.378], [4.626, 2.843, 18.417], [0.981, 6.017, 19.234], [8.106, 6.022, 19.136], [0.925, 4.167, 22.903], [0.012, 6.223, 16.911], [4.426, 4.168, 22.903], [0.926, 9.417, 22.904], [9.678, 1.758, 20.894], [5.508, 3.262, 12.694], [7.04, 8.46, 18.344], [7.926, 9.416, 22.903], [9.432, 8.881, 14.904], [4.13, 4.195, 16.987], [6.198, 6.808, 18.717], [4.427, 9.416, 22.903], [2.85, 6.946, 18.804], [6.177, 9.734, 21.084], [6.175, 1.76, 20.894], [9.677, 9.733, 21.083], [4.524, 8.0, 18.05], [4.41, 5.724, 19.304], [1.761, 7.403, 15.708], [2.675, 8.266, 22.474], [4.423, 6.976, 22.841], [0.499, 9.363, 16.008], [9.677, 3.016, 22.476], [10.004, 8.733, 18.434], [4.427, 5.601, 21.373], [7.928, 4.167, 22.904], [7.929, 6.975, 22.844], [4.428, 1.726, 22.85], [9.619, 5.794, 15.15], [2.676, 4.485, 21.085], [8.889, 10.095, 13.464], [5.804, 3.145, 16.062], [9.677, 4.48, 21.081], [6.177, 3.016, 22.477], [9.677, 8.265, 22.475], [9.86, 1.544, 16.931], [0.926, 6.974, 22.847], [4.428, 0.354, 21.378], [2.671, 7.012, 20.89], [2.637, 0.34, 17.243], [0.927, 1.726, 22.849], [2.339, 3.419, 17.832], [6.088, 1.491, 18.71], [1.998, 4.093, 13.914], [2.678, 1.764, 20.895], [4.391, 0.476, 19.316], [9.51, 2.156, 18.737], [2.676, 3.018, 22.478], [0.87, 0.666, 19.091], [2.048, 8.406, 17.744], [4.143, 9.485, 16.706], [6.178, 4.484, 21.085], [6.177, 7.009, 20.892], [2.779, 1.674, 18.722], [7.569, 2.916, 18.335], [5.796, 0.408, 17.036], [7.98, 0.511, 19.183], [7.928, 0.351, 21.376], [0.926, 5.603, 21.374], [0.668, 3.939, 15.714], [2.305, 5.918, 14.532], [7.926, 1.725, 22.846], [0.928, 0.353, 21.377], [5.928, 5.402, 17.225], [7.929, 5.6, 21.374], [9.68, 7.009, 20.892], [6.176, 8.266, 22.473], [2.678, 9.737, 21.086], [9.356, 2.149, 14.142], [6.736, 10.384, 15.633], [4.866, 9.507, 13.544], [8.4, 9.532, 18.085], [3.518, 3.439, 15.159], [9.802, 6.859, 18.827], [6.966, 1.134, 14.354], [8.32, 7.202, 15.224], [1.816, 10.255, 11.879], [9.83, 2.752, 15.674], [8.595, 4.129, 15.851], [3.21, 8.587, 15.279], [5.731, 9.046, 15.162], [1.029, 4.664, 17.451], [8.278, 9.91, 16.278], [0.978, 9.841, 17.662], [7.161, 4.062, 16.934], [0.21, 7.395, 14.373], [2.643, 5.789, 17.113], [10.304, 3.83, 18.42]]}, "structure_after_r2SCAN": {"cell_angstrom": [10.5, 10.5, 28.0], "elements": "Si O Si O O O O O O Si O O O O Si Si O Si O Si O O O O Si O Si Si O O Si O O Si Si Si O O O Si O Si O O O Si Si Si Si O O O O O O O O O O O Si Si O O Si O O Si O O O O Hf O O O O O O O O O O O Hf Hf Hf O Hf O O O O O Hf Hf O O Hf O Hf O O O Hf O O O O Hf Hf O O Hf O O O O Hf Hf O O Hf Hf O O Hf O O Hf O O O Hf Hf O O O Hf O Hf O Hf O O Al Ga Ga O Ga O O O Al O O O Al O Al Ga O O O", "tags": "11101010110010101110000110000110000010011010110111100110111000100001110011112122211211121222111221212222121122212221211121121112211112211221222211111111111111111111", "positions_angstrom": [[8.596, 1.029, 13.325], [9.891, 1.2, 9.847], [2.642, 8.825, 11.485], [9.895, 1.526, 6.025], [8.216, 5.274, 12.34], [2.95, 8.216, 5.302], [3.82, 8.45, 12.459], [3.954, 6.67, 8.727], [10.703, 4.785, 13.259], [8.866, 2.239, 10.58], [7.539, 0.433, 5.256], [5.524, 9.154, 5.227], [1.538, 7.591, 11.526], [8.316, 4.594, 7.668], [6.725, 9.052, 10.804], [4.426, 3.384, 8.55], [3.332, 4.086, 12.132], [7.261, 4.292, 8.841], [1.75, 1.958, 10.491], [0.412, 2.685, 6.567], [1.203, 8.597, 7.214], [1.874, 0.763, 8.192], [1.94, 2.366, 6.151], [7.366, 5.601, 9.824], [8.1, 6.289, 11.047], [10.326, 4.081, 6.002], [7.068, 9.426, 5.698], [8.041, 10.284, 8.297], [0.317, 2.795, 8.196], [5.65, 8.369, 9.793], [2.196, 1.306, 11.944], [9.375, 7.399, 7.248], [2.1, 6.208, 6.797], [9.219, 7.242, 5.63], [4.06, 9.236, 5.957], [2.875, 1.327, 7.002], [3.832, 1.484, 11.978], [3.12, 4.274, 8.222], [8.546, 5.795, 5.305], [9.732, 4.703, 12.031], [7.76, 7.807, 11.23], [1.636, 7.568, 6.024], [8.19, 1.529, 11.84], [5.764, 4.244, 8.197], [9.851, 3.439, 11.107], [4.41, 2.997, 11.657], [8.265, 1.59, 6.133], [4.267, 8.246, 8.988], [0.697, 6.962, 10.345], [4.673, 3.035, 10.08], [7.589, 10.058, 9.825], [0.289, 7.352, 5.097], [3.415, 0.221, 5.958], [9.885, 6.073, 10.946], [3.09, 8.897, 9.9], [9.588, 9.929, 7.961], [7.721, 3.002, 9.714], [6.199, 9.698, 12.144], [4.56, 0.368, 14.544], [7.849, 1.303, 7.712], [10.303, 8.498, 8.011], [2.657, 5.803, 8.271], [1.464, 5.959, 9.367], [7.112, 9.356, 7.33], [8.732, 4.411, 6.124], [4.313, 8.902, 7.508], [8.168, 8.371, 5.096], [0.859, 1.625, 9.197], [1.632, 2.12, 13.188], [10.427, 8.115, 9.555], [4.19, 2.051, 7.648], [7.878, 3.098, 5.631], [5.376, 2.115, 14.308], [5.011, 2.694, 18.273], [1.395, 5.853, 19.038], [8.512, 5.86, 18.943], [1.337, 3.999, 22.71], [0.398, 6.133, 16.768], [4.838, 3.999, 22.71], [1.338, 9.248, 22.71], [10.09, 1.59, 20.7], [5.718, 3.058, 12.603], [7.468, 8.312, 18.184], [8.338, 9.247, 22.709], [9.813, 8.817, 14.729], [4.514, 4.095, 16.876], [6.608, 6.67, 18.528], [4.839, 9.248, 22.71], [3.272, 6.822, 18.617], [6.589, 9.565, 20.89], [6.587, 1.592, 20.701], [10.089, 9.564, 20.889], [4.939, 7.851, 17.901], [4.802, 5.55, 19.096], [2.111, 7.313, 15.555], [3.088, 8.097, 22.281], [4.835, 6.807, 22.648], [0.892, 9.255, 15.844], [10.089, 2.848, 22.283], [10.422, 8.596, 18.252], [4.839, 5.432, 21.18], [8.34, 3.998, 22.711], [8.341, 6.806, 22.65], [4.84, 1.558, 22.657], [9.931, 5.735, 15.044], [3.088, 4.317, 20.892], [9.171, 10.019, 13.304], [6.146, 2.98, 15.945], [10.089, 4.312, 20.888], [6.589, 2.847, 22.284], [10.089, 8.097, 22.281], [10.266, 1.43, 16.745], [1.338, 6.806, 22.654], [4.84, 0.186, 21.184], [3.083, 6.843, 20.696], [2.998, 0.26, 17.068], [1.339, 1.557, 22.656], [2.73, 3.336, 17.721], [6.483, 1.342, 18.538], [2.289, 4.008, 13.852], [3.09, 1.595, 20.702], [4.777, 0.312, 19.122], [9.908, 2.013, 18.555], [3.088, 2.849, 22.285], [1.264, 0.529, 18.919], [2.486, 8.332, 17.59], [4.499, 9.387, 16.595], [6.59, 4.315, 20.892], [6.589, 6.841, 20.698], [3.18, 1.562, 18.554], [7.957, 2.764, 18.164], [6.18, 0.235, 16.9], [8.381, 0.361, 18.999], [8.34, 0.182, 21.183], [1.338, 5.434, 21.18], [1.019, 3.836, 15.606], [2.615, 5.841, 14.375], [8.339, 1.556, 22.652], [1.34, 0.185, 21.184], [6.327, 5.273, 17.034], [8.341, 5.432, 21.181], [10.092, 6.84, 20.698], [6.588, 8.098, 22.28], [3.09, 9.569, 20.893], [9.57, 2.078, 14.005], [7.087, 10.19, 15.491], [4.983, 9.297, 13.558], [8.815, 9.39, 17.905], [3.852, 3.358, 15.049], [10.204, 6.718, 18.646], [7.223, 0.985, 14.271], [8.682, 7.173, 15.139], [1.872, 10.207, 11.876], [10.184, 2.653, 15.501], [8.957, 4.036, 15.708], [3.618, 8.443, 15.138], [6.066, 8.874, 15.057], [1.406, 4.564, 17.337], [8.664, 9.816, 16.113], [1.375, 9.742, 17.492], [7.526, 3.905, 16.773], [0.544, 7.3, 14.23], [3.024, 5.69, 16.934], [10.673, 3.697, 18.262]]}, "run_times": ["melt and quench of 2 cells with the learned potential PET-MAD, 64 runs (164 atoms): 2,013 to 5,082 s each on 4 vCPUs (AMD EPYC, Intel Xeon).", "r²SCAN relaxation, 128 runs (164 atoms): 107 to 628 s each on 16 vCPUs (AMD EPYC, Intel Xeon).", "HSE06 single point, 4 runs (164 atoms): 346 to 918 s each on 16 vCPUs (AMD EPYC, Intel Xeon)."]}